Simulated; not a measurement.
{"formula": "Y2InN", "space_group": "P6_3/mmc", "property": "Bader charges", "method": {"name": "r²SCAN, with Bader's analysis of the density", "program": "our DFT code", "known_error": "In our tests on over 100 crystals, our DFT code's and VASP's mean charges of an element differed by 0.01 e in the median, and by about 0.3 e at most, in perchlorates, where our DFT code's match a calculation with all the electrons."}, "notes": ["A Bader charge is not an oxidation state: in a salt it's usually smaller, and in an alloy it also counts how the atoms share the space.", "Our own script averages the atoms' charges, and gives any maximum of the density on a bond between two like atoms of a non-metal or metalloid to those atoms.", "Electrons between the atoms, as in an electride, count as an atom's unless the density has a maximum there."], "values": {"mean_charges_e": {"Y": 1.66, "In": -1.27, "N": -2.05}, "mean_basin_volumes_Å3": {"Y": 16.0, "In": 36.2, "N": 16.8}}, "structure": {"cell": {"a": 3.535, "c": 15.694}, "sites": [["Y", "4f", "1/3", "2/3", 0.5848], ["In", "2c", "1/3", "2/3", 0.25], ["N", "2a", 0, 0, 0]], "relaxed_in": "r²SCAN", "starting_structure": "a calculated one from the Alexandria database"}, "ground_state": {"method": "r²SCAN", "program": "our DFT code", "energy_above_hull_meV_per_atom": 100, "magnetic_order": "none"}, "run_times": {"this_property": ["Our DFT code, r²SCAN single point with Bader charges (8 atoms, 784 k-points): 16 s on 4 vCPUs (AMD EPYC)."]}}